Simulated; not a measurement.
{"material": "amorphous B₇₅N₁₅Si₁₀ at 2.677 g/cm³", "nominal_atomic_percent": {"B": 75.0, "N": 15.0, "Si": 10.0}, "how_its_cells_were_made": "Learned potentials (NEPs) cooled 6 melts of about 100 atoms (starting temperature 3200 to 3800 K) at 7 to 33 K/ps, at the stated density. Of several coolings of each, the amorphous one of lowest energy was annealed by the learned potential PET-MAD. The amorphous ones were 6 from NEP89. VASP, in r²SCAN+rVV10 without spin, then relaxed each glass's atoms at 0 K. Springs hindered gas molecules from forming while it was hot. The density is an input. So fast a quench leaves far more dangling bonds than a real film has, and the composition may really crystallise or unmix.", "cell": "Number 2 of 6. One cell's values scatter about the glass's.", "atoms_in_the_cell": {"B": 75, "N": 15, "Si": 10}, "structure": {"method": "A learned potential's quench, last relaxed in r²SCAN+rVV10 by our DFT code.", "cubic_cell_side_angstrom": 9.312, "positions_angstrom": {"B": [[5.42, 7.81, 6.47], [8.75, 0.01, 6.11], [3.83, 2.26, 8.67], [5.08, 6.34, 7.83], [0.91, 4.54, 2.25], [3.07, 1.64, 5.89], [4.63, 5.11, 3.04], [1.49, 3.63, 6.95], [3.29, 7.04, 1.58], [3.61, 5.33, 1.52], [1.39, 9.08, 2.06], [0.93, 1.94, 3.65], [7.16, 8.72, 4.87], [7.29, 5.5, 6.45], [3.41, 2.71, 1.01], [2.25, 4.27, 5.22], [1.89, 5.74, 8.17], [6.09, 0.35, 8.92], [8.29, 7.57, 8.2], [1.12, 3.72, 3.81], [1.04, 0.93, 8.38], [6.1, 6.82, 1.34], [5.56, 1.94, 8.47], [4.96, 2.21, 6.06], [6.27, 2.74, 7.17], [6.68, 7.03, 7.44], [4.6, 1.57, 1.77], [6.33, 9.02, 7.23], [0.8, 4.55, 8.35], [3.69, 3.41, 5.92], [2.65, 2.67, 4.22], [9.01, 5.56, 5.99], [8.15, 6.95, 6.53], [2.94, 2.68, 7.31], [0.58, 1.23, 2.09], [1.55, 1.75, 6.97], [4.58, 6.47, 0.46], [0.65, 3.71, 0.62], [8.34, 1.2, 1.08], [0.5, 4.1, 5.47], [4.41, 9.1, 6.99], [0.34, 6.4, 7.5], [8.0, 2.59, 7.4], [7.18, 4.53, 0.0], [3.36, 1.0, 0.63], [0.46, 2.01, 0.49], [2.04, 5.78, 1.71], [7.81, 9.27, 9.08], [6.37, 5.91, 2.71], [3.46, 6.37, 8.25], [4.86, 0.08, 0.85], [4.86, 7.94, 1.65], [0.08, 2.59, 6.31], [9.04, 2.69, 4.61], [5.05, 2.9, 0.51], [3.71, 7.31, 6.81], [5.76, 6.44, 4.31], [4.41, 0.52, 8.51], [2.41, 4.12, 1.33], [8.97, 4.13, 7.11], [8.64, 1.42, 8.59], [7.08, 1.89, 5.9], [1.71, 0.83, 0.76], [0.41, 1.2, 5.35], [7.15, 3.55, 1.61], [0.19, 6.29, 1.78], [8.58, 4.74, 1.53], [4.26, 2.64, 3.67], [6.84, 1.46, 3.25], [2.02, 1.07, 4.7], [9.05, 9.19, 7.82], [3.99, 7.6, 3.09], [5.3, 5.27, 1.44], [7.24, 4.18, 7.68], [6.05, 1.51, 0.83]], "N": [[7.19, 1.99, 1.76], [5.1, 1.39, 3.29], [7.46, 4.63, 2.69], [4.36, 0.78, 5.83], [7.38, 0.1, 3.52], [5.84, 7.91, 4.96], [6.26, 5.24, 5.34], [7.1, 0.42, 6.08], [5.05, 3.8, 3.53], [5.94, 4.07, 0.84], [8.91, 7.17, 2.85], [4.25, 6.3, 3.96], [1.71, 7.23, 4.57], [8.38, 7.96, 5.42], [7.41, 2.5, 4.48]], "Si": [[7.74, 6.42, 0.36], [8.55, 8.84, 2.4], [5.23, 4.53, 6.72], [6.64, 4.04, 4.09], [2.27, 8.63, 3.74], [4.71, 9.15, 4.15], [2.94, 6.19, 5.21], [1.61, 7.61, 0.74], [0.07, 6.86, 4.49], [1.83, 7.92, 7.74]]}}, "density": {"method": "It's an input.", "g_per_cm3": 2.68}, "pressure": {"method": "The static pressure at that density, in r²SCAN+rVV10 by our DFT code.", "known_error": "It was within 1.5 GPa of VASP's in 19 films. It depends on the quench, and isn't a prediction of a deposited film's stress.", "gpa": -1.0}, "thermal_conductivity": {"method": "Calculated by the harmonic theory of Allen and Feldman, in r²SCAN+rVV10 without spin, by our plane-wave PAW DFT code. That relaxed the cell's atoms again at its volume, to 0.003 eV/Å, and found its force constants by perturbation theory, at 500 eV and the k-point (¼, ¼, ¼). They were interpolated to 4×4×4 wavevectors. The long-ranged forces of the Born charges are left out in this cell, where the filled and empty levels at that k-point, which may be a defect's, lie within 0.5 eV, and the levels there are smeared by 0.05 eV. A mode's diffusivity sums its couplings to the others by the heat flux, and we gave that sum's delta function a Gaussian's standard deviation of 2.1 meV, which is four spacings of the lower half of the modes. The modes have Bose–Einstein statistics, and the structure is frozen at every temperature. Anharmonicity, the long free paths of sound waves, any electrons' heat and a film's interfaces are left out.", "known_error": "It failed its check, and can read far too low. For 17 films of silicon nitride, silicon and carbon at room temperature, it gave a median 0.7 of the measured value, and 0.4 to 1.0 for eight in ten. It told them apart no better than one constant does. Hydrogenated silicon came out at a third of the measured value, and a bulk diamond-like carbon at under a tenth. Three carbon films read 0.8 to 1.5 at room temperature, and 0.4 to 0.9 at 100 K.", "cautions": ["Some of these results are doubtful; see the notes after them."], "at_300_k_w_per_m_k": 1.41, "along_x_y_and_z_at_300_k_w_per_m_k": [1.39, 1.45, 1.41], "by_temperature_w_per_m_k": {"100 K": 0.451, "150 K": 0.77, "200 K": 1.04, "250 K": 1.25, "300 K": 1.41, "400 K": 1.63, "500 K": 1.76, "600 K": 1.83}, "notes_on_the_results": {"cautions": ["In this cell, halving or doubling the Gaussian changes the value at 300 K by 10%.", "In this cell, halving or doubling the Gaussian changes the value at 100 K by 29%."]}}, "run_times": ["r²SCAN+rVV10 relaxation, perturbation theory and Allen–Feldman sums in our DFT code (100 atoms): 273 s on 16 vCPUs (AMD EPYC)."]}